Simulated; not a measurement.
{"reaction": "CuCp → Cu + Cp", "what": "Loss of Cp from (cyclopentadienyl)copper as a radical, in the gas", "ligands": {"Cp": "cyclopentadienyl"}, "about": "Each species is calculated as one uncharged molecule in vacuum, in its lowest form found, whatever its form in a real solid, liquid or vapour. Molecules are chosen to fill series, and some have never been made.", "series": ["Loss of Cp from MCp as a radical, in the gas", "Loss of X from CuX as a radical, in the gas"], "method": {"program": "Our DFT code, in Gaussian basis sets, with all electrons and scalar relativity (X2C).", "structures": "Shapes, conformers and spins were searched with the learned potential OrbMol-v2. The lowest few of each spin were then relaxed in PBE0-D3(BJ), which also gave the harmonic vibrations. That used x2c-TZVPPall on C and H, and the energies' basis on other atoms.", "energies": "Single points on those structures, each with a search for lower electronic states, in x2c-TZVPPall (quadruple zeta from K on) with added diffuse functions, and with no counterpoise correction. Open shells are unrestricted, and so is a singlet where that lowers it. Each species has the spin that is lowest in ωB97M-V, which is the main method. ωB97M(2) is a double hybrid. Its second-order term can fail badly for a partly filled d shell, above all in the first row.", "CCSD(T)": "On restricted Hartree–Fock orbitals, in x2c-TZVPPall, plus MP2's change on going to x2c-QZVPPall with added diffuse functions. Hf to Hg instead have cc-pwCVTZ-PP and cc-pwCVQZ-PP, with core potentials. The valence is correlated, with any shells just under it, and the rest is frozen. It isn't extrapolated to a complete basis. Where CCSD(T)'s reference wasn't Hartree–Fock's lowest determinant, both runs of MP2 kept that reference, by maximum overlap. ", "ωB97M-V in PySCF": "A repeat in a second code, PySCF, on the same structures, in def2-TZVPPD, which has core potentials beyond Kr and otherwise no relativity.", "thermal_terms": "An ideal gas at 1 bar, of rigid rotors with PBE0-D3(BJ)'s unscaled harmonic vibrations. The entropy of modes under about 100 cm⁻¹ is damped by Grimme's formula. Only one conformer counts, so entropies and free energies of floppy molecules are rough. All the methods share these terms, and the spin–orbit shift.", "charges_and_bond_orders": "Intrinsic charges and spin populations come from our DFT code's own form of intrinsic atomic orbitals, and bond orders are Wiberg–Mayer indices in similar orbitals.", "spin_orbit_coupling": "Only degenerate radicals' first-order lowering is counted, from their PBE0 orbitals, or for a free atom from our DFT code's built-in PBE atom."}, "check_against_measurements": "This reaction counts as unchecked, as the check had too few cases like it. On 30 measured transition metals' bond enthalpies (nearly all to F, Cl or methyl, and none of them to Zr or Hf), ωB97M-V is off by a mean of 18 kJ/mol (4.8%), and passes the marks that were set beforehand.", "check_of_the_search": "Of 139 random reactions that were searched again, with 2.5 times the effort and other random starts, 0 of 263 species and 2 of 32 saddles came out over 4 kJ/mol lower. The largest fall in a barrier was 41 kJ/mol (13%). The reaction enthalpies moved by a mean of 0.1 kJ/mol (0.04%). That leaves out 1 whose repeat hadn't ended.", "doubts": ["Some of these results are doubtful; see the notes after them."], "products_less_reactants": {"enthalpy_at_298_K_kJ_per_mol": {"ωB97M-V": 235.2, "PBE0-D3(BJ)": 211.5, "r²SCAN-D4": 219.8, "ωB97M(2)": 252.2, "CCSD(T)": 259.6, "ωB97M-V in PySCF": 238.1}, "its_parts_kJ_per_mol": {"ωB97M-V electronic energy": 241.7, "spin–orbit shift": 0.0, "PBE0-D3(BJ) zero-point energy": -11.1, "heating to 298 K": 4.6}, "ωB97M-V_Gibbs_energy_at_1_bar_kJ_per_mol": {"298 K": 191, "500 K": 161, "700 K": 132}, "D3(BJ)_dispersion's_part_of_PBE0's_value_kJ_per_mol": 6.0}, "the_broken_bond_in_PBE0-D3(BJ)": {"ligand": "Cp", "binds": "by 5 of its 5 possible donor atoms", "distances_Å": {"Cu–C": [2.158, 2.158, 2.158, 2.159, 2.159]}, "sum_of_those_bonds'_orders": 0.66, "ligand's_intrinsic_charge_e": -0.9, "ligand's_Bader_charge_e": -0.54, "electronic_energy_to_part_the_unrelaxed_fragments_kJ_per_mol": 238, "their_relaxation_afterwards_kJ_per_mol": {"the rest": 0, "the ligand": -21}}, "ceilings_on_the_rate": {"method": "A rough ceiling, as no path was searched: the equilibrium constant, times the rate at which the two products would rejoin if every collision of hard spheres 5 Å across did so, and at most kT/h. A barrier to rejoining, a change of spin or the need to line up makes the real rate lower, perhaps by powers of ten. It's the forward rate alone, in the high-pressure limit, so a small molecule at a reactor's pressure can be far slower, and a surface far faster. The rates aren't checked against measurements, and an error of 10 kJ/mol changes one 8-fold at 300 °C. The methods share their entropies, whose error can be tenfold too, and isn't in the spread.", "200 °C": {"log10_of_the_rate_per_s": {"PBE0-D3(BJ)": -5.8, "r²SCAN-D4": -6.7, "ωB97M(2)": -10.3, "CCSD(T)": -11.1}, "spread_across_methods_in_powers_of_ten": 5.3, "in_ωB97M-V": {"set_by": "the products' parting", "ΔH_kJ_per_mol": 236, "log10_of_the_prefactor_of_exp(−ΔH/RT)_per_s": 17.6}}, "300 °C": {"log10_of_the_rate_per_s": {"PBE0-D3(BJ)": -1.8, "r²SCAN-D4": -2.5, "ωB97M(2)": -5.5, "CCSD(T)": -6.2}, "spread_across_methods_in_powers_of_ten": 4.4, "in_ωB97M-V": {"set_by": "the products' parting", "ΔH_kJ_per_mol": 236, "log10_of_the_prefactor_of_exp(−ΔH/RT)_per_s": 17.6}}, "400 °C": {"log10_of_the_rate_per_s": {"PBE0-D3(BJ)": 1.0, "r²SCAN-D4": 0.4, "ωB97M(2)": -2.1, "CCSD(T)": -2.7}, "spread_across_methods_in_powers_of_ten": 3.7, "in_ωB97M-V": {"set_by": "the products' parting", "ΔH_kJ_per_mol": 236, "log10_of_the_prefactor_of_exp(−ΔH/RT)_per_s": 17.5}}}, "species": [{"species": "CuCp", "name": "(cyclopentadienyl)copper", "formula": "C5H5Cu", "spin": "singlet", "spins_tried": ["singlet", "triplet"], "starts_relaxed": {"by the learned potential": 30, "by DFT, until clearly higher": 2}, "in_PBE0-D3(BJ)": {"bonds_to_the_centre": [{"ligand": "Cp", "count": 1, "binds": "by 5 of its 5 possible donor atoms", "distances_Å": {"Cu–C": [2.158, 2.158, 2.158, 2.159, 2.159]}, "sum_of_those_bonds'_orders": 0.66, "ligand's_intrinsic_charge_e": -0.9}], "centre's_charge_e": {"intrinsic": 0.89, "Bader": 0.54}, "dipole_moment_D": 2.35, "highest_filled_level_eV": -5.68, "orbital_gap_eV": 3.53, "zero_point_energy_kJ_per_mol": 216.4, "entropy_at_298_K_J_per_mol_K": 303, "strongest_harmonic_infrared_bands_[cm⁻¹,km/mol]": [[305, 9], [762, 11], [784, 159], [1019, 61], [3254, 8]], "atoms_Å": "Cu 0.000 0.000 0.000; C 1.941 -0.126 0.936; C 1.049 -1.031 1.579; C 0.610 -1.978 0.611; C 1.230 -1.658 -0.630; C 2.053 -0.514 -0.429; H 2.477 0.681 1.412; H 0.791 -1.030 2.627; H -0.038 -2.820 0.797; H 1.134 -2.216 -1.549; H 2.689 -0.052 -1.169"}}, {"species": "Cu", "name": "copper atom", "formula": "Cu", "spin": "doublet", "⟨S²⟩_in_ωB97M-V": 0.75, "in_PBE0-D3(BJ)": {"centre's_intrinsic_spin_population": 1.0, "dipole_moment_D": 0.0, "highest_filled_level_eV": -5.53, "orbital_gap_eV": 2.73, "zero_point_energy_kJ_per_mol": 0.0, "entropy_at_298_K_J_per_mol_K": 166, "atoms_Å": "Cu 0.000 0.000 0.000"}}, {"species": "Cp", "name": "cyclopentadienyl radical", "formula": "C5H5", "smiles": "[CH]1C=CC=C1", "spin": "doublet", "⟨S²⟩_in_ωB97M-V": 0.767}], "notes_on_the_results": {"doubts": ["Our DFT code warned of Cu in CCSD(T) (reference not lowest), so that method's value is less sure."]}, "run_times": ["search over shapes, conformers and spins, with the learned potential OrbMol-v2, 2 runs (10 to 11 atoms): 20 to 41 s each on 4 vCPUs (AMD EPYC).", "PBE0-D3(BJ) relaxations and vibrations, in our DFT code, 3 runs (1 to 11 atoms): 16 to 204 s each on 4 vCPUs (AMD EPYC).", "single points in four functionals, with PBE0's charges and bond orders, in our DFT code, 3 runs (1 to 11 atoms): 23 to 638 s each on 4 vCPUs (AMD EPYC).", "CCSD(T) in a triple-zeta basis, and MP2 in a quadruple-zeta one, in our DFT code (11 atoms): 72 s on 16 vCPUs (AMD EPYC).", "CCSD(T) in a triple-zeta basis, and MP2 in a quadruple-zeta one, in our DFT code, 2 runs (1 atoms): 8 to 10 s each on 4 vCPUs (AMD EPYC).", "CCSD(T) in a triple-zeta basis, and MP2 in a quadruple-zeta one, in our DFT code (10 atoms): 66 s on 8 vCPUs (AMD EPYC).", "PBE0-D3(BJ) single points of the two unrelaxed fragments, in our DFT code (10 atoms): 15 s on 4 vCPUs (AMD EPYC)."]}